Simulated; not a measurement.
{"formula": "MnGeO3", "space_group": "R-3", "property": "lattice thermal conductivity", "of": {"temperature_K": 300}, "method": {"name": "the phonons' Boltzmann equation with three-phonon, four-phonon and isotope scattering but none by spins, and wave-like tunnelling between branches, on forces from r²SCAN+U", "program": "The DFT code, phono3py 4.13 and FourPhonon 1.3, with our own scripts for the force constants", "known_error": "In our test of r²SCAN near 300 K on 44 crystals that are bonded in three dimensions, it lay typically 13% above single crystals' measured values and 50% above polycrystals', and one in ten was off by a factor of 2. None of those was a metal or a magnet, or held hydrogen."}, "notes": ["The crystal is taken as perfectly ordered, and any mixing of its elements on one kind of site, as in a solid solution, would usually lower the conductivity, and greatly if their masses differ widely.", "The conductivity is a mean over directions, for the perfect lattice as it is at 0 K, whether or not that survives to this temperature.", "The force constants were fitted to the forces in 142 randomly displaced supercells, with Born charges found by perturbation theory with PBEsol+U, on the crystal as relaxed in that, with a U of 3.9 eV on Mn.", "The forces are those of the antiferromagnetic state that was calculated, at 0 K. Heat that the spins carry is left out, and so is their scattering of phonons. That scattering would lower the lattice's part, above all where the spins are disordered. In our test at 300 K, MnF₂, MnO and MnTe, and NiO and Fe₂O₃ with a U, came out at 0.7 to 1.4 times their measured conductivities, but Cr₂O₃ at 3.4 times.", "The strongest bonds set the cubic forces' share, which says little of a loosely held atom.", "The carriers' medians are weighted by the heat that each mode carries, and that of the free path needn't be the product of the other two. These medians follow whichever modes still carry the heat, so more scattering can raise them.", "Branches are counted from the lowest at each wavevector.", "The phonons' mesh has 1,089 wavevectors, and a listed mode's share of the heat is that of all its equivalent wavevectors together. The modes nearest Γ also stand for the longer waves that the mesh misses, so their shares, and those of the lowest frequencies, depend on the mesh.", "Tunnelling between branches is in the conductivity, and is left out of the shares of the heat and of the medians.", "The grains' walls are taken to scatter every phonon. The values by axis within one grain have the bulk crystal's tunnelling.", "The heat capacity and the diffusivity too are the vibrations' alone.", "Wavevectors q are in the reciprocal axes of the conventional cell.", "The remaining notes are on the crystal's structure and ground state.", "The measured crystal that matches it was made under high pressure, and may be only metastable at normal pressure.", "In our tests on oxides of divalent Mn or Ni, the gap in r²SCAN with a U was mostly too narrow, by up to 1.8 eV.", "r²SCAN+U can choose the wrong magnetic order, or give one to a crystal that really has none."], "values": {"conductivity_W_per_m_K": 11, "conductivity_by_axis_W_per_m_K": {"a": 12, "b": 12, "c": 8.1}, "isotopically_pure_conductivity_W_per_m_K": 11, "conductivity_in_100_nm_grains_W_per_m_K": 6.5, "conductivity_by_axis_within_one_100_nm_grain_W_per_m_K": {"a": 7.2, "b": 7.2, "c": 4.9}, "frequency_below_which_heat_is_carried_in_100_nm_grains_cm-1": {"50%": 101, "90%": 248}, "percent_of_heat_by_the_lowest_three_branches_in_100_nm_grains": 74, "lattice_thermal_diffusivity_mm2_per_s": 3.6, "isochoric_heat_capacity_MJ_per_m3_K": 2.95, "heat_carriers": {"median_free_path_nm": 54, "median_speed_km_per_s": 3.9, "median_lifetime_ps": 12, "percent_of_heat_capacity_that_carries_half_the_heat": 0.71}, "frequency_below_which_heat_is_carried_cm-1": {"50%": 78, "90%": 195}, "percent_of_heat_by_frequency_cm-1": {"0 to 50": 17, "50 to 100": 48, "100 to 150": 20, "150 to 200": 5, "200 to 250": 3, "250 to 300": 2, "over 300": 4}, "percent_of_heat_by_branch": {"1": 20, "2": 33, "3": 31, "4": 1, "5": 2, "6": 2, "7 to 30": 11}, "modes_that_carry_the_most_heat": [{"branch": 3, "at": "q = (1/11, 0, 0)", "equivalent_wavevectors": 6, "frequency_cm-1": 54, "speed_km_per_s": 7.7, "lifetime_ps": 51, "percent_of_heat": 10.6}, {"branch": 2, "at": "q = (1/11, 0, 0)", "equivalent_wavevectors": 6, "frequency_cm-1": 29, "speed_km_per_s": 4.2, "lifetime_ps": 59, "percent_of_heat": 3.7}, {"branch": 2, "at": "q = (1/11, 0, 1/3)", "equivalent_wavevectors": 6, "frequency_cm-1": 43, "speed_km_per_s": 4.1, "lifetime_ps": 54, "percent_of_heat": 3.1}, {"branch": 2, "at": "q = (0, 1/11, 1/3)", "equivalent_wavevectors": 6, "frequency_cm-1": 43, "speed_km_per_s": 4.0, "lifetime_ps": 53, "percent_of_heat": 2.9}, {"branch": 3, "at": "q = (0, 0, 1/3)", "equivalent_wavevectors": 2, "frequency_cm-1": 53, "speed_km_per_s": 6.7, "lifetime_ps": 41, "percent_of_heat": 2.8}, {"branch": 1, "at": "q = (0, 1/11, 1/3)", "equivalent_wavevectors": 6, "frequency_cm-1": 40, "speed_km_per_s": 4.4, "lifetime_ps": 41, "percent_of_heat": 2.7}, {"branch": 3, "at": "q = (1/11, 1/11, 0)", "equivalent_wavevectors": 6, "frequency_cm-1": 93, "speed_km_per_s": 7.3, "lifetime_ps": 15, "percent_of_heat": 2.3}, {"branch": 3, "at": "q = (1/11, 0, 1/3)", "equivalent_wavevectors": 6, "frequency_cm-1": 71, "speed_km_per_s": 6.8, "lifetime_ps": 14, "percent_of_heat": 2.2}], "heat_capacity_weighted_anharmonic_linewidth_percent_of_frequency": 1.8, "cubic_forces_at_classical_thermal_displacements_percent_of_harmonic": 13, "four_phonon_percent_of_heat_carrying_phonons_scattering": 6, "tunnelling_percent_of_conductivity": 3}, "structure": {"cell": {"a": 5.021, "c": 14.395}, "sites": [["Mn", "6c", 0, 0, 0.1363], ["Ge", "6c", 0, 0, 0.3427], ["O", "18f", 0.0128, 0.3824, 0.9261]], "relaxed_in": "r²SCAN+U (U = 1.7 eV on Mn)", "starting_structure": "a measured one from the Crystallography Open Database"}, "ground_state": {"method": "r²SCAN+U", "program": "dft", "energy_above_hull_meV_per_atom": 0, "magnetic_order": "antiferromagnetic"}, "notes_on_the_results": {"notes": ["The conductivity would be 7% higher without four-phonon scattering, and unchanged in the relaxation-time approximation.", "Our own correction for the longest sound waves, which phono3py's mesh samples poorly, gives 13% of the conductivity.", "Tunnelling isn't calculated again for the mean values without four-phonon scattering, with one isotope of each element and in grains, but is held at 0.36 W/(m K).", "By the fitted force constants, the lowest optical mode at Γ is 160 cm⁻¹, moving the atoms mostly along c, with 80% of its kinetic energy on Mn and 19% on Ge; and the lowest mode of the waves that double the cell, at q = (0, 0, 3/2), is 78 cm⁻¹, moving the atoms mostly perpendicular to c, with 55% of its kinetic energy on Ge, 28% on O and 17% on Mn.", "A separate calculation of its harmonic spectrum, by frozen waves, found no imaginary mode at its own wavevectors."]}, "run_times": {"this_property": ["Drawing of randomly displaced supercells: 2 s on 4 vCPUs (AMD EPYC).", "r²SCAN+U single point, 114 runs (spin-polarised): from 10 s (50 atoms, 6 k-points) to 35 s (50 atoms, 12 k-points) on 16 vCPUs, summing to 30 min.", "r²SCAN+U single point, 32 runs (spin-polarised): from 18 s (30 atoms, 9 k-points) to 30 s (30 atoms, 12 k-points) on 4 vCPUs (AMD EPYC), summing to 13 min.", "PBEsol+U single point, 2 runs (10 atoms, spin-polarised): 9 s (98 k-points) and 25 s (432 k-points) on 4 vCPUs (AMD EPYC).", "PBEsol+U relaxation (10 atoms, 98 k-points, spin-polarised, 5 steps): 15 s on 4 vCPUs (AMD EPYC).", "PBEsol+U single point with band energies (10 atoms, 432 k-points, bands at 91 k-points, spin-polarised): 16 s on 16 vCPUs (AMD EPYC).", "PBEsol+U single point with band energies, 2 runs (10 atoms, 432 k-points, spin-polarised): 22 s (bands at 10 k-points) and 26 s (bands at 7 k-points) on 4 vCPUs (AMD EPYC).", "PBEsol+U DFPT permittivity and Born charges with their ground state (10 atoms, 162 k-points, 648-point k-mesh for the field's response in a reduced basis, 1,944-point k-mesh for the sum of the electric susceptibility, spin-polarised): 2.9 min on 16 vCPUs (AMD EPYC).", "phono3py and FourPhonon, phonon Boltzmann transport with three-phonon scattering and randomly sampled four-phonon processes, after a fit of force constants to given forces (10 atoms, 1,089 three-phonon q-points): 4.5 min on 16 vCPUs (AMD EPYC).", "Together these used 11 vCPU-hours."]}}